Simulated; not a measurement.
{"formula": "FeRh3Al2", "space_group": "P4/mmm", "property": "magnetic ground state among collinear orders", "method": {"name": "r²SCAN", "program": "dft", "known_error": "On metals of V to Ni other than oxides and halides in our tests, it told rightly whether a magnet has a net moment or is an antiferromagnet in 82 of 96, made strong magnets' net moments 14% too large on average, and gave moments to 13 of 22 that have no magnetic order. Its competing phases and elements may have used any of our builds. Put on one zero, their energies agreed within 0.13 meV per atom in nine of ten, but about one magnetic run in fifty ended in another state."}, "notes": ["The moments are spins alone, and a site's is that within a sphere whose radius is about 0.4 of its atom's shortest bond.", "A label such as Rh2 counts that element's sites, in the structure's order.", "Moments that are too large can reverse the polarisation's sign, as they do in iron.", "r²SCAN puts the magnetic metals Cr, Fe and Co too low in energy beside many of their compounds, so one that has been made can seem unstable, most of all where that element is among its competing phases.", "In our tests r²SCAN made most magnetic metals' net moments too large, a few by over half. A weak moment can be several times too large, and even a large one may not be real."], "caution": "Some of these results are doubtful; see the notes after them.", "values": {"magnetic_order": "ferromagnetic", "kind_of_order_is_decided_in_this_method": true, "net_moment_μB_per_formula_unit": 4.37, "magnetisation_T": 0.64, "site_moments_μB": {"Fe": 3.42, "Rh2": 0.55}, "spin_polarisation_at_fermi_level_percent": -47, "list_of_orders": [{"order": "spins opposed in none of the Fe–Fe pairs at 2.98 Å and all at 8.99 Å", "energy_meV_per_magnetic_atom": -1.5}, {"order": "parallel spins", "energy_meV_per_magnetic_atom": 0}, {"order": "spins opposed in none of the Fe–Fe pairs at 2.98 Å and half at 8.99 Å", "energy_meV_per_magnetic_atom": 7.4}, {"order": "spins opposed in all of the Fe–Fe pairs at 2.98 Å and none at 8.99 Å", "energy_meV_per_magnetic_atom": 88}]}, "structure": {"cell": {"a": 2.976, "c": 8.989}, "sites": [["Fe", "1a", 0, 0, 0], ["Rh", "1d", 0.5, 0.5, 0.5], ["Rh", "2h", 0.5, 0.5, 0.1695], ["Al", "2g", 0, 0, 0.3329]], "relaxed_in": "r²SCAN", "starting_structure": "a calculated one from the Alexandria database"}, "ground_state": {"method": "r²SCAN", "program": "dft", "energy_above_hull_meV_per_atom": 15}, "notes_on_the_results": {"notes": ["By their coarse meshes of k-points, the list's energies can be several meV off.", "The polarisation is averaged over about 0.1 eV, and is negative since it favours the minority spin.", "This is the lowest state found from 11 collinear starts. The list's distances and energies, per Fe, are from rougher runs with fewer k-points, on the structure relaxed from parallel spins. With the two compared states relaxed and with the full k-points, the best other state lies 9.3 meV per Fe higher. The list leaves out further states, from +92 up."]}}